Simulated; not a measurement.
{"formula": "SrAuInGa2", "space_group": "Imm2", "property": "Mössbauer parameters", "of": {"nucleus": "197Au"}, "method": {"name": "r²SCAN", "program": "dft", "known_error": "Those of linear gold(I) were 11 to 38% too small, and those of square-planar gold(III) up to 1.9 mm/s off, most of all where the measured one is near zero."}, "notes": ["Spin–orbit coupling is left out, which can move the gradients at and beside Au and In. In our tests it moved some heavy elements' by next to nothing, and Bi's in Bi₂Se₃ by over half.", "The line was fitted to shifts from −1.47 to +2.45 mm/s, so one outside that range may be further off."], "values": {"sites": {"Au": {"isomer_shift_mm_per_s": null, "quadrupole_splitting_mm_per_s": -1.24, "Vzz_1e21_V_per_m2": -11.7, "asymmetry": 0.05, "Vzz_axis": "along c (towards a neighbouring Ga)"}}}, "structure": {"cell": {"a": 4.431, "b": 4.436, "c": 11.586}, "sites": [["Sr", "2a", 0, 0, 0], ["Au", "2a", 0, 0, 0.3902], ["In", "2b", 0, 0.5, 0.7485], ["Ga", "2a", 0, 0, 0.6093], ["Ga", "2b", 0, 0.5, 0.2519]], "relaxed_in": "r²SCAN", "starting_structure": "a calculated one from the Alexandria database"}, "ground_state": {"method": "r²SCAN", "program": "dft", "energy_above_hull_meV_per_atom": 15, "magnetic_order": "none"}, "notes_on_the_results": {"notes": ["The parameters are for atoms at rest. Velocities are for the γ ray of 77.3 keV. The splitting has the sign of eQVzz, for the ground level's tabulated quadrupole moment Q of +547 mb (Stone, IAEA, INDC(NDS)-0833, 2021).", "At Au the isomer shift comes out as +4.10 mm/s.", "By Löwdin's projections in the DFT code, Au's d orbitals hold 9.59 electrons, and dxy + dx²−y² − (dxz + dyz)/2 − dz² is +0.02, with z along the axis of Vzz. These counts move charge from anions to cations, so they compare only between sites with like neighbours, and to about 0.03 electron. A positive imbalance makes Vzz more positive, but uneven p orbitals, which aren't counted, often outweigh it.", "The isomer shift is against a source in Pt, from the density at the nucleus by a straight line that is fitted to the measured shifts of 12 sites. It misses those by nearly a fifth of their range, so the shift isn't given as a value."]}, "run_times": {"this_property": ["r²SCAN single point with electric field gradients (5 atoms, 3,840 k-points): 2.0 min on 4 vCPUs (Intel Xeon).", "r²SCAN single point with electric field gradients on a coarser k-mesh as a check (5 atoms, 1,600 k-points): 81 s on 4 vCPUs (Intel Xeon).", "r²SCAN single point (5 atoms, 864 k-points): 50 s on 4 vCPUs (AMD EPYC).", "Together these used 17 vCPU-minutes."]}}